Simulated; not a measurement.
{"formula": "AgSc5S8", "space_group": "F-43m", "property": "relaxed structure and formation energy", "method": {"name": "r²SCAN", "program": "dft", "known_error": "On compounds other than oxides and halides in our tests, it missed measured formation enthalpies by 0.06 eV per atom and volumes by 1.6% on average. Its competing phases and elements may have used one too. Put on one zero, their energies agreed within 0.13 meV per atom in nine of ten, but about one magnetic run in fifty ended in another state."}, "notes": ["A learned potential took the relaxation's first steps, and DFT finished it. No distortion of lower symmetry was looked for, except any that an order of spins or orbitals brings, so the crystal may be unstable against one.", "The hull is built from a list of measured and predicted phases of these elements, in the same method. Most of those were relaxed by a learned potential and then loosely by DFT, which in a few left the potential's cell as it was.", "In our tests the cohesive energies of 22 transition metals missed by 0.4 eV per atom on average, and a compound carries its elements' errors in proportion.", "A label such as Sc1 counts that element's sites, in the structure's order.", "The formation energy is relative to fcc Ag, hcp Sc (ferromagnetic in r²SCAN, unlike the real metal; the moments lower that metal by about 40 meV per Sc atom) and orthorhombic S₈.", "Our list of phases has no other structure of this formula, so none was compared.", "r²SCAN puts Cu's and Ag's filled d levels too high, so such a compound's gap is typically 0.6 to 1.1 eV too narrow, and can close."], "values": {"formation_energy_eV_per_atom": -1.946, "energy_above_hull_meV_per_atom": 31, "cohesive_energy_eV_per_atom": 5.28, "band_gap_eV": 1.7, "gap_is_direct": true, "least_direct_gap_eV": 1.7, "density_g_per_cm3": 3.17, "volume_Å3_per_atom": 22.07, "magnetic_order": "none", "dimensions_of_bonding": 3, "is_polar": false, "nearest_neighbours_Å": {"Sc–S": 2.47, "Ag–S": 2.5}, "neighbours": {"Ag": "4 S at 2.50 Å [AgS₄ tetrahedron]", "Sc1": "4 S at 2.47 Å [ScS₄ tetrahedron]", "Sc2": "6 S (3 at 2.53 and 3 at 2.66 Å) [ScS₆ octahedron, angles 84 to 94°]", "S1": "4 Sc (1 at 2.47 and 3 at 2.66 Å)", "S2": "1 Ag at 2.50 Å and 3 Sc at 2.53 Å"}, "shortest_distances_of_other_pairs_Å": {"Sc–Sc": 3.65}, "lowest_mixture_of_other_formulas": [{"formula": "Sc2S3", "space_group": "Fddd", "share_of_atoms": 0.714, "formation_energy_eV_per_atom": -2.197, "structure_is_from": "the Materials Project"}, {"formula": "AgScS2", "space_group": "R3m", "share_of_atoms": 0.286, "formation_energy_eV_per_atom": -1.428, "structure_is_from": "the Materials Project"}], "energy_above_that_mixture_meV_per_atom": 31}, "structure": {"cell": {"a": 10.731}, "sites": [["Ag", "4a", 0, 0, 0], ["Sc", "4c", 0.25, 0.25, 0.25], ["Sc", "16e", 0.6299, 0.6299, 0.6299], ["S", "16e", 0.3828, 0.3828, 0.3828], ["S", "16e", 0.8654, 0.8654, 0.8654]], "relaxed_in": "r²SCAN", "before_relaxation": {"source": "a calculated one from the Alexandria database", "space_group": "F-43m", "cell": {"a": 10.764}, "sites": [["Ag", "4a", 0, 0, 0], ["Sc", "4c", 0.25, 0.25, 0.25], ["Sc", "16e", 0.6299, 0.6299, 0.6299], ["S", "16e", 0.3828, 0.3828, 0.3828], ["S", "16e", 0.8652, 0.8652, 0.8652]]}}, "notes_on_the_results": {"notes": ["Through its 4 S, Ag shares corners with 12 Sc. Through its 4 S, Sc1 shares corners with 12 Sc (Sc–S–Sc 121°). Through its 6 S, Sc2 shares edges with 6 Sc, and corners with 3 Ag and 3 Sc (Sc–S–Sc 121°).", "The relaxed crystal is itself among the listed phases, one from Alexandria.", "No moments survive from a start with parallel spins.", "The band gap is direct, at Γ."]}, "run_times": {"relaxation_and_ground_state": ["The learned potential PET-MAD, first guess at the structure, which DFT may not use (14 atoms): 10 s on 4 vCPUs (Intel Xeon).", "r²SCAN single point, 2 runs (14 atoms): 13 s (3×3×3 k-mesh, spin-polarised) and 13 s (5×5×5 k-mesh) on 4 vCPUs (AMD EPYC).", "r²SCAN relaxation (14 atoms, 3×3×3 k-mesh, 4 steps): 16 s on 4 vCPUs (AMD EPYC).", "r²SCAN single point with band energies, 2 runs (14 atoms, 3×3×3 k-mesh): 9 s (bands at 2 k-points) and 17 s (bands at 20 k-points) on 4 vCPUs (AMD EPYC).", "Together these used 5.2 vCPU-minutes."]}}